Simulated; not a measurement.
{"formula": "Cr5Rh", "space_group": "Cmmm", "property": "optical response and colour of a metal", "method": {"name": "r²SCAN", "program": "dft", "known_error": "In our tests on 21 metals, its reflectance near 633 nm missed the measured one by 4 percentage points in the median, but by 19 to 28 in copper, TiN and AuAl₂, and in an earlier test by 38 in VN."}, "notes": ["The spectrum is that of independent particles, without local fields or spin–orbit coupling. The free electrons' damping isn't calculated, but taken as 0.1 eV. The transitions between bands are smeared by 0.1 eV, and their lifetimes, which would smooth peaks and dips, are left out.", "A reflectance is a flat surface's at normal incidence, and the colour is that of its mirror reflection in daylight. They and ε are means over polarisations. The film is free-standing and has that mean ε, and the sunlight is AM1.5G. The sphere is far smaller than the wavelength, and a value for a range is a mean over photon energy. The dip is the lowest clear local minimum from 390 to 750 nm, and its place is only rough.", "These are the figures of the magnetic order that is given, and can change much with that order. The plasma energy and colour can be far off if the moments are false.", "The lowest plasmon is taken as the first energy at which ε₁ rises through zero with an ε₂ under 2, or under 5 if that zero is sharp. The strongest peak of energy loss can lie far higher. Over 8 eV ε₁ often grazes zero, so the plasmon can be many eV wide, and another zero could have counted. Its energy hasn't been tested against measurement.", "The remaining notes are on the crystal's structure and ground state.", "r²SCAN puts the magnetic metals Cr, Fe and Co too low in energy beside many of their compounds, so one that has been made can seem unstable, most of all where that element is among its competing phases.", "r²SCAN can give a metal moments that are too large, or that the real one lacks, and can choose the wrong order.", "r²SCAN's large moments on Cr made several metals' volumes over 5% too large in our tests."], "structure": {"cell": {"a": 4.223, "b": 12.635, "c": 3.006}, "sites": [["Cr", "2a", 0, 0, 0], ["Cr", "4i", 0, 0.3301, 0], ["Cr", "4j", 0, 0.1651, 0.5], ["Rh", "2c", 0.5, 0, 0.5]], "relaxed_in": "r²SCAN", "starting_structure": "a calculated one from the Alexandria database"}, "values": {"unscreened_plasma_energy_of_free_electrons_eV": 3.49, "least_unscreened_plasma_energy_over_polarisations_eV": 3.08, "polarisation_of_plasmon_and_onset": "along a", "lowest_plasmon_eV": 9.72, "interband_onset_eV": null, "reflectance_percent": {"450 nm": 50, "550 nm": 51, "633 nm": 55, "650 nm": 55}, "permittivity_at_633_nm": {"ε1": 2.7, "ε2": 24}, "dip_in_reflectance": {"wavelength_nm": 400, "reflectance_percent": 49}, "interband_ε2": {"0.5 eV": 47, "0.75 eV": 26, "1 eV": 31, "1.25 eV": 34, "1.5 eV": 32, "2 eV": 23, "3 eV": 19, "5 eV": 13}, "colour_CIELAB": {"L*": 77, "a*": 2, "b*": 2, "C*": 3}, "sunlight_absorbed_by_an_opaque_piece_percent": 44, "daylight_through_a_10_nm_film_percent": 21, "width_of_hyperbolic_range_eV": 0.0, "absorption_of_a_small_sphere_in_water_um2_per_um3": {"400 to 700 nm": 11, "700 to 1350 nm": 3.9}, "mean_interband_ε2_from_800_to_2500_nm": 32}, "ground_state": {"method": "r²SCAN", "program": "dft", "energy_above_hull_meV_per_atom": 54, "magnetic_order": "ferrimagnetic"}, "notes_on_the_results": {"notes": ["The free electrons' plasma energy is 3.49 eV (3.8 along a, 3.1 along b and 3.6 along c). The plasmon is given for light polarised along a, where the crystal conducts best. That polarisation's ε₁ first rises through zero at 0.82 eV, but with an ε₂ of 25 that is too damped to count as a plasmon. The lowest zero that is sharp, or has little loss, is the plasmon at 9.72 eV.", "Up to 8 eV, the mean ε₂ of the transitions between bands has a local peak of 36 at 1.3 eV. For light polarised along a, the ε₂ of the transitions between bands is already over 1 at 0.3 eV, the lowest energy that is looked at, so no onset is given. A clear window, in which it stays under 1 just above the plasmon, is looked for only where the plasmon lies under 5 eV.", "At 633 nm, depending on the polarisation, it reflects 52% along a, 55% along b and 56% along c, a contrast of 4 points.", "The absorption of a small sphere of it in water has no strong, clear peak between 0.5 and 5 eV, but rises to 37 μm² per μm³ by 5 eV. The sphere's plasmon needs ε₁ near −3.5 and a small ε₂.", "From 3.67 eV to 3.95 eV, ε₁ is negative for one polarisation and positive for another, and that is the widest of several such stretches. But to count as hyperbolic it has to be larger in size than ε₂ in both, and no such range is 0.05 eV wide. Within that stretch it comes nearest at 3.78 eV, where ε is −1.6 + 22i along a, −1.4 + 21i along b and 1.6 + 21i along c."]}, "run_times": {"this_property": ["r²SCAN single point with independent-particle optics (6 atoms, 1,080 k-points, 540-point k-mesh for the optics, 103 bands, k·p interpolation between the k-points, spin-polarised): 3.4 min on 4 vCPUs (Intel Xeon)."]}}